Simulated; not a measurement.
{"formula": "Ca2Ni4RhGe3", "space_group": "P-4m2", "property": "Bader charges", "method": {"name": "r²SCAN, with Bader's analysis of the density", "program": "our DFT code", "known_error": "In our tests on over 100 crystals, our DFT code's and VASP's mean charges of an element differed by 0.01 e in the median, and by about 0.3 e at most, in perchlorates, where our DFT code's match a calculation with all the electrons."}, "notes": ["Sites are numbered by element in the order of the structure's list, and are given only where an element's atoms differ by 0.05 e or more.", "A Bader charge is not an oxidation state: in a salt it's usually smaller, and in an alloy it also counts how the atoms share the space.", "Our own script averages the atoms' charges, and gives any maximum of the density on a bond between two like atoms of a non-metal or metalloid to those atoms.", "Electrons between the atoms, as in an electride, count as an atom's unless the density has a maximum there."], "caution": "The crystal's structure or ground state is in some doubt; see the notes after the results.", "values": {"mean_charges_e": {"Ca": 1.4, "Ni": -0.34, "Rh": -0.57, "Ge": -0.3}, "charges_of_unlike_sites_e": {"Ni1": -0.29, "Ni2": -0.27, "Ni3": -0.39, "Ge1": -0.13, "Ge2": -0.38}, "mean_basin_volumes_Å3": {"Ca": 12.8, "Ni": 14.8, "Rh": 19.2, "Ge": 18.5}}, "structure": {"cell": {"a": 4.003, "c": 9.958}, "sites": [["Ca", "2g", 0, 0.5, 0.2501], ["Ni", "1a", 0, 0, 0], ["Ni", "1b", 0.5, 0.5, 0], ["Ni", "2g", 0, 0.5, 0.6381], ["Rh", "1c", 0.5, 0.5, 0.5], ["Ge", "1d", 0, 0, 0.5], ["Ge", "2g", 0, 0.5, 0.8735]], "relaxed_in": "r²SCAN", "starting_structure": "a calculated one from the Alexandria database"}, "ground_state": {"method": "r²SCAN", "program": "our DFT code", "energy_above_hull_meV_per_atom": 89, "magnetic_order": "ferromagnetic", "kind_of_order_is_decided_in_this_method": false}, "notes_on_the_results": {"notes": ["The remaining notes are on the crystal's structure and ground state.", "The magnetic order is undecided, since the lowest states are too close to rank with confidence. DFT often gives a metal weak moments that the real one lacks, so this one's may not be real."]}, "run_times": {"this_property": ["Our DFT code, r²SCAN single point with Bader charges (10 atoms, 576 k-points, spin-polarised): 59 s on 16 vCPUs (AMD EPYC)."]}}